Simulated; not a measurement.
{"formula": "Ni12Pd2Ge7", "space_group": "P-6", "property": "band gap", "method": {"name": "HSE06, without phonons or spin–orbit coupling", "program": "dft", "known_error": "In our tests HSE06 closed several narrow gaps, of up to 0.3 eV, and an optical one of 0.75 eV. A zero can also be false where the real crystal has a lower symmetry."}, "structure": {"cell": {"a": 9.989, "c": 2.979}, "sites": [["Ni", "3j", 0.1166, 0.4078, 0], ["Ni", "3j", 0.4067, 0.2407, 0], ["Ni", "3k", 0.0478, 0.7873, 0.5], ["Ni", "3k", 0.5163, 0.1, 0.5], ["Pd", "1a", 0, 0, 0], ["Pd", "1d", "1/3", "2/3", 0.5], ["Ge", "1e", "2/3", "1/3", 0], ["Ge", "3j", 0.0872, 0.6236, 0], ["Ge", "3k", 0.2456, 0.042, 0.5]], "relaxed_in": "r²SCAN", "starting_structure": "a calculated one from the Alexandria database"}, "values": {"band_gap_eV": 0.0}, "ground_state": {"method": "r²SCAN", "program": "dft", "energy_above_hull_meV_per_atom": 41, "band_gap_eV": 0.0, "magnetic_order": "none"}, "run_times": {"this_property": ["HSE06 single point with band energies (21 atoms, 81 k-points, bands at 7 k-points): 4.7 min on 16 vCPUs (Intel Xeon)."]}}